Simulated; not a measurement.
{"formula": "SrAl2O4", "space_group": "P2_1", "property": "relaxed structure and ground state", "method": {"name": "PBE+D3", "program": "dft", "in_general": "The crystal is relaxed with density functional theory in a plane-wave PAW code, using PBE+D3, with spin. That is PBE, a GGA functional, with the D3(BJ) correction for dispersion forces. DFT starts from a learned potential's guess (PET-MAD or PET-OMat) where that lies near the starting structure, and from the starting structure too where the guess goes far. A few collinear magnetic orders are tried wherever a moment survives, and the relaxation keeps the starting symmetry unless such an order lowers it. All this is at 0 K, for perfectly ordered crystals, without zero-point energy, spin–orbit coupling or a Hubbard U."}, "values": {"volume_Å3_per_atom": 13.76, "density_g_per_cm3": 3.54, "formation_energy_eV_per_atom": -3.089, "band_gap_eV": 4.3, "least_direct_gap_eV": 4.37, "magnetic_order": "none"}, "structure": {"cell": {"a": 5.182, "b": 8.825, "c": 8.44, "beta": 93.57}, "sites": [["Sr", "2a", 0.1995, 0, 0.0306], ["Sr", "2a", 0.2521, 0.9927, 0.4897], ["Al", "2a", 0.1983, 0.323, 0.3205], ["Al", "2a", 0.2214, 0.3247, 0.7091], ["Al", "2a", 0.2714, 0.6545, 0.2007], ["Al", "2a", 0.2891, 0.6623, 0.8101], ["O", "2a", 0.0626, 0.1988, 0.8319], ["O", "2a", 0.1, 0.8294, 0.7951], ["O", "2a", 0.0993, 0.51, 0.7321], ["O", "2a", 0.1126, 0.273, 0.5138], ["O", "2a", 0.3436, 0.5031, 0.3315], ["O", "2a", 0.358, 0.6042, 0.0089], ["O", "2a", 0.4076, 0.1765, 0.2697], ["O", "2a", 0.4367, 0.8227, 0.2648]], "relaxed_in": "PBE+D3", "starting_structure": "a measured one from the Crystallography Open Database", "before_relaxation": {"space_group": "P2_1", "cell": {"a": 5.163, "b": 8.816, "c": 8.447, "beta": 93.42}, "sites": [["Sr", "2a", 0.202, 0, 0.0292], ["Sr", "2a", 0.2507, 0.9929, 0.4905], ["Al", "2a", 0.2025, 0.3222, 0.3191], ["Al", "2a", 0.2236, 0.3244, 0.7087], ["Al", "2a", 0.2713, 0.6535, 0.2003], ["Al", "2a", 0.2842, 0.6615, 0.8105], ["O", "2a", 0.064, 0.1959, 0.826], ["O", "2a", 0.094, 0.8239, 0.794], ["O", "2a", 0.102, 0.5089, 0.735], ["O", "2a", 0.124, 0.2739, 0.513], ["O", "2a", 0.345, 0.4999, 0.327], ["O", "2a", 0.349, 0.6049, 0.01], ["O", "2a", 0.411, 0.1769, 0.264], ["O", "2a", 0.436, 0.8189, 0.265]]}}, "measured": ["Measured at an unlisted temperature: a = 5.163 Å, b = 8.816 Å, c = 8.447 Å and β = 93.42° (Zeitschrift für anorganische und allgemeine Chemie, 1981; COD 2002284). The relaxed volume is 0.4% larger. In the measured cell, the relaxed fractional coordinates put every atom within 0.07 Å of its measured place."], "notes_on_the_results": {"notes": ["Relaxed SrAl₂O₄: space group P2_1, 28 atoms in the primitive cell, 13.76 Å³ per atom, 3.54 g/cm³", "Neighbours: Sr1 has 8 O at 2.50 to 3.23 Å and 4 Al at 3.23 to 3.38 Å [2 more O at 3.60 to 3.65 Å]. Sr2 has 7 O (6 at 2.51 to 2.71 and 1 at 3.10 Å) [2 more O at 3.52 to 3.60 Å]. Al1, Al2, Al3 and Al4 have 4 O at 1.75 to 1.78 Å [AlO₄ tetrahedron, angles 102 to 116°]. O1, O2 and O6 have 2 Al at 1.76 to 1.78 Å (118 to 139° apart) and 2 Sr (1 at 2.50 to 2.52 and 1 at 3.03 to 3.23 Å). O3, O4, O7 and O8 have 2 Al at 1.75 to 1.78 Å (120 to 137° apart) and 2 Sr at 2.53 to 2.75 Å. O5 has 2 Al at 1.76 Å (125° apart) and 1 Sr at 2.51 Å. The shortest Al–Al distance is 3.04 Å and Sr–Sr 3.87 Å.", "Formation energy: −3.089 eV per atom, from fcc Sr (space group Fm-3m), fcc Al (space group Fm-3m) and O₂ molecules.", "Magnetism: no moments survive from a start with parallel spins.", "Band gap (PBE+D3): 4.30 eV, indirect, from the zone-boundary point k = (0.5, 0, 0) to Γ. The least direct gap is 4.37 eV, at Γ. Here k is in the reciprocal axes of the conventional cell."]}, "run_times": {"this_calculation": ["The learned potential PET-MAD, first guess at the structure, which DFT may not use (28 atoms): 14 s on 4 vCPUs (Intel Xeon).", "PBE+D3 single point (28 atoms, 24 k-points, spin-polarised): 16 s on 4 vCPUs (AMD EPYC).", "PBE+D3 single point (28 atoms, 108 k-points): 15 s on 16 vCPUs (Intel Xeon).", "PBE+D3 relaxation (28 atoms, 24 k-points, 5 steps): 15 s on 16 vCPUs (Intel Xeon).", "PBE+D3 single point with band energies (28 atoms, 24 k-points, bands at 66 k-points): 30 s on 16 vCPUs (Intel Xeon).", "PBE+D3 single point with band energies, 2 runs (28 atoms, 24 k-points): 16 s (bands at 10 k-points) and 20 s (bands at 20 k-points) on 4 vCPUs (AMD EPYC).", "s-dftd3, D3 dispersion energies at several volumes (28 atoms): 1 s on 4 vCPUs (AMD EPYC).", "Together these used 20 vCPU-minutes."]}}